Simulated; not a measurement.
{"material": "amorphous Bi₇₀Nb₃₀ oxide", "family": "optical oxide films and glasses", "design": {"base": "Bi", "second": "Nb", "second_percent": 30, "third": null, "third_percent": 0, "fourth": null, "fourth_percent": 0}, "nominal_atomic_percent": {"Bi": 25.0, "Nb": 10.71, "O": 64.29}, "method": "One cell of this glass, which learned potentials quenched from the melt and DFT then relaxed. One cell's values scatter about the glass's. Springs kept the hot anions from pairing. So fast a quench leaves more disorder than a real glass has, and the composition may really crystallise or unmix. VASP then calculated the cells in r²SCAN+rVV10 at one k-point, without spin. A cell counts as relaxed if no force is over 0.15 eV/Å. A learned potential proposes how the ions follow a strain or a field, and directions in which it slides are pinned. That can leave one cell's modulus a fifth too high. The moduli are Voigt's averages, an upper bound. Neighbours are counted within 1.32 times the cation's usual distance to its three nearest anions, and their means are over the cations. The mean bond length averages each kind of bond's median. The formation energy is from the elements' crystals and molecules, whose runs had their own cutoff and k-meshes, with no correction. The electrons' responses are plain r²SCAN's. ε∞ and the Born charges are from our DFT code, by perturbation theory on a 3×3×3 mesh, and the ions' part of κ from its r²SCAN+rVV10 forces at one k-point. For the charges and the ions' part, our DFT code first relaxed each cell's atoms and volume again, in r²SCAN+rVV10. ε∞, the other values and any relaxed structure shown are of the cells as VASP had relaxed them. The spectrum is VASP's, of independent electrons on a 2×2×2 mesh, with the empty bands raised by HSE06's shift. Tauc's line is fitted where α is 30,000 to 200,000 per cm, and no gap is given where it ends well below the cells' lowest transitions. The index is at 633 nm, from our DFT code's ε∞, with that spectrum's dispersion.", "check_against_measurements": {"summary": "Against measurements on dense films and bulk glasses of oxides and oxynitrides, this method's mean error, and its root-mean-square error in a change, were: density 1% low and 5% (45 cases); Young's modulus 18% low and 21% (29 cases); index 1% high and 3% (34 cases); dielectric constant κ 3% low and 37% (76 cases); Tauc gap 13% low and 23% (31 cases, and 1 with no value). Over amorphous materials of all sorts, they were 1% high and 2% for 50 bond lengths, and 1% high and 13% for 53 coordination numbers. No formation energy or thermal conductivity was compared. Those cases had ε∞, the Born charges and the forces from VASP, so the index and κ with our DFT code's haven't been compared with measurements.", "properties": {"density": {"bar": "met", "least_change_taken_as_resolved": "12%"}, "Young's modulus": {"bar": "missed, with an error in a change of 21% (23% among films), against a bar of 11% and 64% for predicting no change", "least_change_taken_as_resolved": "26%"}, "refractive index": {"bar": "missed, with an error in a change of 4.1% among films, against a bar of 3.5% and 19% for predicting no change", "least_change_taken_as_resolved": "7%"}, "dielectric constant κ": {"bar": "missed, with an error in a change of 37% (45% among films), against a bar of 15% and 90% for predicting no change", "least_change_taken_as_resolved": "57%"}, "Tauc gap": {"bar": "missed, with an error in a change of 23%, against a bar of 9% and 39% for predicting no change", "least_change_taken_as_resolved": "26%"}, "mean bond length": {"bar": "missed, with an error in a change of 2.7% among films, against a bar of 2% and 22% for predicting no change", "least_change_taken_as_resolved": "4%"}, "mean coordination number": {"bar": "missed, with an error in a change of 13% (15% among films), against a bar of 10% and 69% for predicting no change", "least_change_taken_as_resolved": "17%"}}}, "atoms_in_the_cell": {"Bi": 26, "Nb": 10, "O": 64}, "density_g_per_cm3": 7.5, "youngs_modulus_gpa": null, "mean_coordination": 5.556, "mean_bond_length_angstrom": 2.219, "formation_energy_ev_per_atom": -1.876, "static_dielectric_constant": 31.421, "refractive_index": 2.361, "tauc_gap_ev": 3.367, "bulk_modulus_gpa": null, "shear_modulus_gpa": null, "electronic_dielectric_constant": 5.197, "hse06_gap_between_levels_at_gamma_ev": 3.552, "failures": [], "structure_from_the_learned_potential": {"cubic_cell_side_angstrom": 12.044, "positions_angstrom": {"Bi": [[11.08, 10.013, 4.396], [5.176, 5.902, 3.218], [4.868, 10.078, 2.596], [4.409, 1.998, 3.521], [6.218, 10.465, 10.597], [2.931, 7.591, 0.649], [10.008, 1.458, 2.414], [1.047, 3.469, 3.012], [9.565, 8.955, 10.758], [0.328, 3.279, 11.411], [5.217, 0.312, 6.541], [1.558, 6.707, 5.792], [6.009, 3.477, 9.555], [7.451, 3.408, 5.116], [1.747, 9.96, 7.774], [1.933, 0.077, 5.11], [6.496, 6.787, 11.455], [4.715, 1.027, 0.05], [9.39, 0.708, 9.998], [9.951, 0.874, 5.95], [8.347, 10.04, 7.392], [0.661, 2.143, 7.917], [7.466, 6.354, 7.581], [2.465, 5.466, 9.155], [9.88, 5.366, 1.181], [10.648, 4.568, 5.117]], "Nb": [[7.003, 3.612, 1.167], [8.65, 7.193, 4.361], [4.691, 9.0, 6.356], [10.811, 7.654, 7.182], [1.659, 12.007, 1.626], [10.211, 4.24, 8.802], [0.948, 11.417, 10.684], [3.525, 4.491, 0.364], [4.146, 3.991, 6.54], [8.538, 10.424, 2.082]], "O": [[3.92, 6.399, 11.295], [11.001, 2.206, 9.216], [6.487, 5.477, 9.83], [3.753, 10.689, 7.15], [11.226, 2.794, 3.867], [1.342, 3.628, 9.187], [8.688, 8.037, 6.391], [8.647, 9.137, 0.743], [8.398, 12.0, 1.207], [10.047, 8.957, 8.438], [4.197, 0.048, 4.689], [10.705, 6.935, 5.419], [11.169, 3.775, 7.172], [4.724, 8.163, 1.564], [5.977, 2.026, 1.621], [1.568, 11.053, 3.319], [7.034, 7.205, 3.553], [2.926, 8.263, 7.168], [5.736, 7.641, 7.063], [2.992, 5.865, 1.83], [10.814, 4.543, 10.61], [4.323, 8.662, 4.616], [3.007, 3.061, 1.36], [3.641, 2.245, 6.719], [7.744, 5.506, 0.583], [7.929, 7.825, 10.163], [0.383, 6.652, 7.588], [4.455, 3.492, 11.099], [5.362, 4.857, 1.237], [1.6, 9.798, 9.988], [2.152, 1.872, 4.146], [8.544, 3.616, 8.698], [6.049, 4.219, 6.736], [5.957, 0.39, 10.19], [6.896, 10.242, 2.974], [9.887, 6.055, 8.179], [8.863, 3.483, 1.727], [10.239, 11.172, 2.811], [0.617, 4.986, 4.754], [9.442, 10.819, 5.712], [4.179, 4.404, 8.558], [0.513, 1.372, 1.825], [11.66, 4.054, 1.276], [9.611, 5.906, 3.257], [11.706, 12.042, 5.156], [9.266, 8.858, 3.655], [6.126, 10.32, 6.227], [4.066, 4.379, 4.682], [2.112, 0.556, 11.649], [6.589, 4.167, 3.351], [7.136, 3.065, 11.489], [3.555, 0.286, 1.901], [0.908, 10.641, 0.588], [2.608, 5.231, 6.857], [11.984, 9.036, 6.548], [5.428, 10.97, 0.467], [1.828, 4.805, 11.449], [9.208, 0.04, 8.042], [1.237, 0.296, 9.035], [5.991, 1.873, 5.085], [11.106, 11.589, 10.661], [8.82, 1.366, 4.166], [8.067, 5.691, 5.601], [8.369, 10.677, 10.349]]}}, "structure_relaxed_by_dft": {"cubic_cell_side_angstrom": 11.782, "positions_angstrom": {"Bi": [[10.734, 9.748, 3.592], [4.981, 5.616, 3.674], [4.63, 9.889, 3.03], [4.543, 1.727, 3.375], [5.962, 10.075, 9.851], [2.644, 7.411, 0.775], [10.292, 1.473, 2.461], [1.445, 3.557, 2.926], [9.387, 8.793, 10.266], [0.318, 3.192, 11.263], [4.433, 0.32, 7.195], [1.551, 6.752, 5.504], [5.923, 3.336, 9.329], [7.16, 3.433, 5.258], [1.275, 9.424, 7.904], [1.939, 11.668, 4.94], [6.256, 6.639, 11.443], [5.011, 0.97, 0.031], [8.983, 0.731, 9.8], [10.296, 0.812, 5.701], [8.301, 10.081, 6.973], [0.709, 1.972, 7.918], [7.337, 6.311, 7.906], [2.496, 5.441, 8.756], [9.871, 5.458, 1.072], [10.513, 4.397, 4.873]], "Nb": [[7.032, 3.536, 1.216], [8.43, 6.931, 4.363], [4.369, 8.672, 6.745], [10.545, 7.471, 6.936], [1.872, 0.076, 1.711], [10.06, 4.157, 8.7], [0.725, 10.973, 10.822], [3.623, 4.386, 0.388], [3.831, 3.593, 6.266], [7.896, 10.699, 1.26]], "O": [[3.876, 6.33, 11.193], [10.639, 2.26, 9.276], [6.164, 5.412, 9.695], [2.939, 10.286, 6.835], [11.525, 2.632, 3.943], [1.26, 3.656, 9.046], [8.524, 7.746, 6.295], [8.211, 9.089, 0.336], [8.405, 0.403, 0.285], [10.02, 9.046, 8.012], [4.138, 11.768, 4.931], [10.571, 6.768, 5.2], [10.941, 3.674, 7.049], [4.311, 8.473, 1.424], [6.204, 1.814, 1.696], [2.138, 10.449, 3.173], [6.691, 6.964, 3.77], [2.835, 7.879, 7.686], [5.585, 7.581, 7.573], [3.009, 5.694, 1.977], [10.599, 4.623, 10.517], [4.163, 8.086, 5.034], [3.593, 2.885, 1.527], [2.611, 2.118, 6.547], [7.831, 5.305, 0.341], [7.692, 7.65, 9.627], [0.453, 6.586, 7.416], [4.232, 3.392, 10.712], [5.499, 4.907, 1.017], [1.109, 9.269, 10.387], [2.321, 1.354, 3.398], [8.306, 3.776, 8.539], [5.465, 4.797, 5.708], [5.586, 0.291, 9.335], [6.629, 10.677, 2.646], [9.809, 6.102, 8.172], [8.839, 3.43, 1.639], [9.49, 10.923, 2.33], [0.717, 5.111, 4.394], [9.664, 10.573, 5.323], [4.11, 4.12, 8.155], [0.744, 1.568, 1.432], [11.435, 4.012, 1.416], [9.34, 5.697, 3.166], [11.492, 0.045, 3.842], [8.933, 8.51, 3.589], [5.578, 10.225, 7.048], [3.482, 3.719, 4.355], [2.409, 0.032, 11.633], [6.442, 3.966, 3.251], [6.838, 2.781, 11.25], [4.014, 0.034, 1.897], [0.488, 10.705, 1.022], [2.589, 5.187, 6.563], [0.158, 8.816, 6.117], [6.065, 10.844, 0.036], [1.835, 4.659, 11.534], [9.006, 0.299, 7.519], [1.222, 0.114, 9.186], [5.3, 2.286, 6.374], [10.606, 11.163, 10.434], [8.989, 1.735, 4.338], [8.228, 5.24, 5.599], [8.075, 10.368, 9.498]]}}, "notes_on_the_results": {"why_null": "Values of youngs_modulus_gpa, bulk_modulus_gpa and shear_modulus_gpa that aren't known to be sound are left out."}, "run_times": ["r²SCAN response to a field in our DFT code, 8 runs (100 to 101 atoms): 32 to 42 s each on one H100.", "r²SCAN+rVV10 relaxation in our DFT code, 4 runs (100 to 101 atoms): 96 to 406 s each on 8 vCPUs (AMD EPYC, Intel Xeon).", "r²SCAN+rVV10 force constants in our DFT code, along moves proposed by the learned potential PET-MAD-S 1.6, 4 runs (100 to 101 atoms): 153 to 498 s each on 8 vCPUs (AMD EPYC, Intel Xeon)."]}